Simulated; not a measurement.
{"formula": "LiAgHfCl6", "space_group": "P-31c", "property": "refractive index and optical absorption", "method": {"name": "r²SCAN by independent particles, moved to HSE06's gap, without excitons, local fields, phonons or spin–orbit coupling", "program": "dft", "known_error": "In our tests on 54 crystals with direct gaps over 1.2 eV, it missed the refractive index measured below the gap by 3% on average, while Abbe numbers were about a quarter too high, and absorption near the edge was often only half the measured."}, "notes": ["The onsets rest on HSE06's gap, which is too narrow in such halides, and leave out excitons, which lower a real edge and so take back part of that error. In our tests on five, that gap lay from 1.5 eV under the measured edge of absorption to 0.3 above it.", "Coordinates of k are in the reciprocal axes of the conventional cell.", "The remaining notes are on the crystal's structure and ground state.", "r²SCAN puts Cu's and Ag's filled d levels too high, so such a compound's gap is typically 1 to 2 eV too narrow, and can close."], "values": {"refractive_index_at_long_wavelengths": 1.88, "electronic_permittivity": 3.54, "refractive_index_at_589_nm": 1.93, "refractive_index_at_589_nm_by_polarisation": {"across c": 1.92, "along c": 1.93}, "birefringence_at_long_wavelengths": 0.005, "birefringence_at_589_nm": 0.009, "abbe_number": 28, "onset_of_direct_absorption_at_1_per_μm_eV": 4.54, "onset_above_band_gap_eV": 0.28, "onset_of_direct_absorption_at_10_per_μm_eV": 4.74, "direct_absorption_at_589_nm_per_μm": 0, "efficiency_of_an_ideal_solar_cell_0.5_μm_thick_by_direct_absorption_percent": 0.0}, "structure": {"cell": {"a": 6.404, "c": 11.925}, "sites": [["Li", "2c", "1/3", "2/3", 0.25], ["Ag", "2b", 0, 0, 0], ["Hf", "2d", "2/3", "1/3", 0.25], ["Cl", "12i", 0.0113, 0.3597, 0.632]], "relaxed_in": "r²SCAN", "starting_structure": "a calculated one from the Alexandria database"}, "ground_state": {"method": "r²SCAN", "program": "dft", "energy_above_hull_meV_per_atom": 0, "magnetic_order": "none"}, "notes_on_the_results": {"notes": ["Every transition is moved up by 1.06 eV, which makes the least direct gap 4.31 eV, as in HSE06. The band gap in HSE06 is 4.26 eV, and without phonons nothing is absorbed between the two.", "The transition across r²SCAN's least direct gap, at a point near k = (0.33, 0.33, 0.42), is forbidden or nearly so: its Kane energy 2|p|²/m is under 0.01 eV. The first transition at that point whose mean Kane energy is 1 eV or more lies 0.46 eV higher.", "The polarisations' onsets lie close together: their spread, from where one reaches 1 per μm to where all do, is 0.01 eV.", "Up to 11 eV, the mean ε₂, smoothed by 0.1 eV, has peaks of 2.7 at 5.0 eV, 4.2 at 6.5 eV, 2.3 at 7.7 eV and 3.5 at 9.0 eV."]}, "run_times": {"this_property": ["HSE06 single point with band energies (18 atoms, 18 k-points, bands at 3 k-points): 40 s on 16 vCPUs (Intel Xeon).", "r²SCAN single point with independent-particle optics (18 atoms, 48 k-points, 179 bands, k·p interpolation between the k-points): 96 s on 4 vCPUs (Intel Xeon).", "r²SCAN single point with independent-particle optics (18 atoms, 48 k-points, 1 k-point for the optics, 46 empty bands): 35 s on 4 vCPUs (Intel Xeon).", "Together these used 19 vCPU-minutes."]}}